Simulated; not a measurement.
{"conductor": "IrAl (CsCl type)", "boundary": "Σ25 (534)[11-2] symmetric tilt boundary", "disorientation_deg": 51.7, "series": ["The resistance of grain boundaries in IrAl (CsCl type): symmetric tilt about [11-2]", "The resistance of the Σ25 (534)[11-2] symmetric tilt boundary in cubic conductors"], "method": "Landauer transmission at zero bias between two semi-infinite perfect crystals, from plane-wave PAW DFT in our DFT code, in r²SCAN, PBEsol, LAK (the meta-GGA of Lebeda, Aschebrock and Kümmel) and PBEsol+SOC (with spin–orbit coupling), all on one structure. The junction's potential comes from a slab of 222 atoms, with about 15 Å or more of each crystal, k-points that span 57 Å or more, Fermi–Dirac occupations at 300 K and no search for lower electronic states. Each crystal's potential comes from a bulk run of its own. The plane waves fade out smoothly around 570 eV in r²SCAN, 330 eV in PBEsol, 570 eV in LAK and 330 eV in PBEsol+SOC. The conductance per area, G, is averaged over the electrons' energies at 300 K, with the atoms at rest, and is summed over 1,198 inequivalent k-points in r²SCAN, which the program refined. With G₁ and G₂ the perfect crystals' ballistic conductances, the specific resistance is 1/G − (1/G₁ + 1/G₂)/2, a formula that takes the arriving electrons' directions to be randomised. 1 fΩ m² is 10⁻¹⁵ Ω m². In r²SCAN, PBEsol, LAK and PBEsol+SOC we left out the program's second self-consistent run, at 300 K and on refined k-points.", "structure_found_by": "The clean boundary is flat, ordered and at 0 K. 1,393 trials on interatomic potentials, ranked by the learned potential PET-MAD, proposed its forms, at the crystal's own composition. r²SCAN relaxed the best in a periodic bicrystal, whose boundaries are about 12 Å apart, and this is the lowest that ended soundly, or the simplest that ties with it. It was then set between two perfect crystals at r²SCAN's lattice, which were held at the offset of that bicrystal's grains, and r²SCAN relaxed the 18 Å between them again, in a slab with about 7 Å or more of each.", "tests": "On 15 ordered grain boundaries in 11 conductors, 25 Å of each crystal in the slab changed the resistance by at most 0.5%. Relaxing a region about 10 Å thicker around each of those boundaries changed its resistance by at most 2%. As a second code, SIESTA with TBtrans repeated 200 of our smaller ordered boundaries in PBEsol, on the same structures and by the same formula. Of those, 95 had a guest, and 183 were drawn at random. It gave no result on 2 more. Our DFT code's whole resistance differed from SIESTA's by a median 1.3%, and by at most 20%.", "lab_check": "We found no usable measurement of the resistance of a boundary or fault in such a compound. On elemental metals' clean boundaries this method missed its lab check, as in earlier studies, since real polycrystals resisted up to several times as much.", "doubts": ["Some of these results are doubtful; see the notes after them."], "results": {"r²SCAN": {"specific_resistance_fOhm_m2": 8.91, "conductance_per_fOhm_m2": 0.08239, "perfect_crystal's_ballistic_conductance_per_fOhm_m2": 0.31, "percent_of_channels_reflected": 73.4, "program's_estimate_of_the_k_sum's_error_in_the_conductance_percent": 0.8}, "PBEsol": {"specific_resistance_fOhm_m2": 7.44, "conductance_per_fOhm_m2": 0.09516, "perfect_crystal's_ballistic_conductance_per_fOhm_m2": 0.326, "percent_of_channels_reflected": 70.8, "program's_estimate_of_the_k_sum's_error_in_the_conductance_percent": 0.8}, "LAK": {"specific_resistance_fOhm_m2": 11.8, "conductance_per_fOhm_m2": 0.0653, "perfect_crystal's_ballistic_conductance_per_fOhm_m2": 0.282, "percent_of_channels_reflected": 76.9, "program's_estimate_of_the_k_sum's_error_in_the_conductance_percent": 0.8}, "PBEsol+SOC": {"specific_resistance_fOhm_m2": 8.82, "conductance_per_fOhm_m2": 0.08281, "perfect_crystal's_ballistic_conductance_per_fOhm_m2": 0.307, "percent_of_channels_reflected": 73.0, "program's_estimate_of_the_k_sum's_error_in_the_conductance_percent": 0.8}}, "range_across_methods_as_percent_of_their_mean": 46.9, "resistivity_that_one_such_boundary_across_a_line_every_10_nm_would_add_uOhm_cm": {"r²SCAN": 89.1, "PBEsol": 74.4, "LAK": 118, "PBEsol+SOC": 88.2}, "copper_calculated_likewise": {"boundary": "Σ5 (210)[001] symmetric tilt boundary", "specific_resistance_fOhm_m2": {"r²SCAN": 0.142, "PBEsol": 0.14, "LAK": 0.146}, "this_boundary's_over_that": {"r²SCAN": 63, "PBEsol": 53, "LAK": 81}}, "the_boundary": {"about": "In r²SCAN, for the clean boundary in the periodic bicrystal. A bond joins unlike atoms within 3.24 Å. An atom is disturbed if its neighbours lie, as a root mean square, over a tenth of the shortest bond from their places in either grain.", "lattice_constants_A": [2.994, 2.994, 2.994], "energy_J_m2": 1.618, "excess_volume_A3_per_A2": 0.43, "repeat's_area_A2": 63.4, "the_boundary's_plane_is": "no mirror or glide plane", "disturbed_atoms_per_nm2": 33.1, "net_bonds_missing_per_nm2": 14.2, "shortest_distances_A": {"bicrystal": {"Al–Al": 2.47, "Al–Ir": 2.44, "Ir–Ir": 2.57}, "bulk": {"Al–Al": 2.99, "Al–Ir": 2.59, "Ir–Ir": 2.99}}}, "its_electrons": {"method": "r²SCAN", "percent_reflected_at_0.15_eV_below_the_Fermi_level_at_it_and_0.15_eV_above": [68, 74, 69], "least_and_most_Bader_charge_e": {"between_the_crystals": {"Al": [2.07, 2.33], "Ir": [-2.8, -1.94]}, "in_the_lower_crystal": {"Al": 2.33, "Ir": -2.32}}}, "structure": {"repeat_in_the_plane_A": [[7.3328, 0.0, 0.0], [-2.4443, 8.6418, 0.0]], "lower_crystal": {"fills_the_heights_below_A": 3.154, "vectors_A": [[-7.3328, 0.0, 0.0], [2.4443, -8.6418, 0.0], [3.6664, -2.074, 0.4234]], "atoms_A": [["Ir", 5.562, 1.099, 5.906], ["Al", 5.562, 1.617, 8.446]]}, "atoms_between_A": [["Al", 5.565, 0.577, 3.348], ["Ir", 0.676, 4.898, 3.362], ["Al", -0.55, 7.145, 3.791], ["Ir", 4.34, 2.819, 3.79], ["Al", 3.122, 5.066, 4.216], ["Ir", 0.674, 0.746, 4.209], ["Al", -0.548, 2.995, 4.619], ["Ir", 1.905, 7.316, 4.614], ["Al", 3.114, 0.911, 5.06], ["Ir", 5.556, 5.245, 5.04], ["Al", 4.353, 7.479, 5.502], ["Ir", 1.897, 3.161, 5.475], ["Al", 0.678, 5.416, 5.888], ["Ir", 5.57, 1.087, 5.875], ["Ir", -0.537, 7.645, 6.316], ["Al", 4.329, 3.338, 6.343], ["Ir", 3.114, 5.585, 6.738], ["Al", 0.679, 1.252, 6.766], ["Ir", -0.549, 3.532, 7.111], ["Al", 1.919, 7.814, 7.151], ["Ir", 3.118, 1.4, 7.569], ["Al", 5.549, 5.76, 7.654], ["Ir", 4.372, 7.984, 8.014], ["Al", 1.898, 3.669, 8.063], ["Al", 5.582, 1.582, 8.364], ["Ir", 0.685, 5.921, 8.395], ["Ir", 4.326, 3.835, 8.805], ["Al", -0.558, 8.171, 9.003], ["Ir", 0.69, 1.743, 9.255], ["Al", 3.135, 6.045, 9.416], ["Al", -0.544, 3.999, 9.631], ["Ir", 1.931, 8.303, 9.624], ["Al", 3.068, 1.923, 10.154], ["Ir", 5.531, 6.252, 10.167], ["Ir", 1.912, 4.125, 10.589], ["Al", 4.453, 8.482, 10.712], ["Ir", 5.535, 2.095, 10.743], ["Al", 0.627, 6.455, 10.84], ["Al", 0.643, 2.172, 11.992], ["Al", 4.19, 0.218, 12.006], ["Ir", -0.619, 4.43, 12.051], ["Ir", 2.967, 6.531, 12.074], ["Al", 4.163, 4.18, 12.082], ["Ir", -0.731, 8.521, 12.696], ["Al", 0.552, 6.308, 13.3], ["Ir", 5.442, 2.047, 13.322], ["Al", 4.209, 8.378, 13.492], ["Ir", 1.836, 4.056, 13.524], ["Al", 2.962, 1.834, 13.86], ["Ir", 5.401, 6.117, 13.993], ["Ir", 1.792, 8.205, 14.437], ["Al", -0.649, 3.914, 14.461], ["Al", 3.02, 5.939, 14.72], ["Ir", 0.564, 1.66, 14.838], ["Al", -0.701, 8.04, 15.176], ["Ir", 4.216, 3.713, 15.295], ["Al", 5.448, 1.48, 15.712], ["Ir", 0.566, 5.808, 15.731], ["Al", 1.799, 3.554, 16.036], ["Ir", 4.212, 7.877, 16.094], ["Al", 5.42, 5.629, 16.466], ["Ir", 2.994, 1.283, 16.513], ["Al", 1.781, 7.708, 16.945], ["Ir", -0.651, 3.394, 16.972], ["Al", 0.558, 1.133, 17.33], ["Ir", 2.991, 5.468, 17.372], ["Al", 4.212, 3.215, 17.753], ["Ir", -0.679, 7.527, 17.785], ["Al", 0.556, 5.289, 18.222], ["Ir", 5.446, 0.969, 18.221], ["Al", 4.219, 7.36, 18.612], ["Ir", 1.778, 3.038, 18.624], ["Al", 2.991, 0.793, 19.034], ["Ir", 5.439, 5.115, 19.051], ["Al", -0.668, 2.869, 19.479], ["Ir", 1.774, 7.197, 19.482], ["Al", 2.998, 4.943, 19.889], ["Ir", 0.551, 0.623, 19.89], ["Al", -0.674, 7.022, 20.315], ["Ir", 4.217, 2.698, 20.308], ["Al", 5.439, 0.457, 20.751], ["Ir", 0.552, 4.774, 20.739]], "upper_crystal": {"fills_the_heights_above_A": 20.945, "vectors_A": [[7.3328, 0.0, 0.0], [-2.4443, 8.6418, 0.0], [-3.6664, 2.074, 0.4234]], "atoms_A": [["Ir", -0.673, 7.543, 17.77], ["Al", -0.673, 7.024, 20.31]]}}, "notes_on_the_results": {"doubts": ["In r²SCAN, PBEsol, LAK and PBEsol+SOC: a crystal's potential in the slab strays from its bulk's by over 0.15 eV somewhere, so the slab may be too short.", "In the transmission's longer slab r²SCAN leaves a force of 0.16 eV/Å on a relaxed atom."]}, "run_times": ["r²SCAN relaxation between two leads, in our DFT code (150 atoms): 146 s on 32 vCPUs (AMD EPYC).", "r²SCAN transmission in our DFT code, in which at least one calculation stopped for want of memory (222 atoms): 846 s on 32 vCPUs (Intel Xeon).", "r²SCAN transmission in our DFT code (222 atoms): 806 s on one H100.", "PBEsol transmission in our DFT code (222 atoms): 11,733 s on 32 vCPUs (AMD EPYC 9755).", "LAK transmission in our DFT code, in which at least one calculation stopped for want of memory (222 atoms): 960 s on 32 vCPUs (Intel Xeon).", "LAK transmission in our DFT code (222 atoms): 876 s on one H100.", "PBEsol+SOC transmission in our DFT code (222 atoms): 3,235 s on one H100."]}